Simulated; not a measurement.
{"formula": "WMoBeB", "space_group": "Amm2", "property": "optical response and colour of a metal", "method": {"name": "r²SCAN", "program": "dft", "known_error": "In our tests on 21 metals, its reflectance near 633 nm missed the measured one by 4 percentage points in the median, but by 19 to 28 in copper, TiN and AuAl₂, and in an earlier test by 38 in VN."}, "notes": ["The spectrum is that of independent particles, without local fields or spin–orbit coupling. The free electrons' damping isn't calculated, but taken as 0.1 eV. The transitions between bands are smeared by 0.1 eV, and their lifetimes, which would smooth peaks and dips, are left out.", "A reflectance is a flat surface's at normal incidence, and the colour is that of its mirror reflection in daylight. They and ε are means over polarisations. The film is free-standing and has that mean ε, and the sunlight is AM1.5G. The sphere is far smaller than the wavelength, and a value for a range is a mean over photon energy.", "The lowest plasmon is taken as the first energy at which ε₁ rises through zero with an ε₂ under 2, or under 5 if that zero is sharp."], "structure": {"cell": {"a": 3.164, "b": 3.171, "c": 8.605}, "sites": [["W", "2a", 0, 0, 0], ["Mo", "2b", 0.5, 0, 0.2961], ["Be", "2a", 0, 0, 0.7116], ["B", "2b", 0.5, 0, 0.5806]], "relaxed_in": "r²SCAN", "starting_structure": "a calculated one from the Alexandria database"}, "values": {"unscreened_plasma_energy_of_free_electrons_eV": 5.71, "least_unscreened_plasma_energy_over_polarisations_eV": 4.9, "polarisation_of_plasmon_and_onset": "along c", "lowest_plasmon_eV": null, "interband_onset_eV": null, "reflectance_percent": {"450 nm": 47, "550 nm": 49, "633 nm": 48, "650 nm": 49}, "permittivity_at_633_nm": {"ε1": 2.8, "ε2": 17}, "interband_ε2": {"0.5 eV": 48, "0.75 eV": 40, "1 eV": 28, "1.25 eV": 23, "1.5 eV": 22, "2 eV": 17, "3 eV": 16, "5 eV": 18}, "colour_CIELAB": {"L*": 75, "a*": -2, "b*": 1, "C*": 2}, "sunlight_absorbed_by_an_opaque_piece_percent": 42, "daylight_through_a_10_nm_film_percent": 25, "width_of_hyperbolic_range_eV": 0.0, "absorption_of_a_small_sphere_in_water_um2_per_um3": {"400 to 700 nm": 13, "700 to 1350 nm": 5.8}, "mean_interband_ε2_from_800_to_2500_nm": 31}, "ground_state": {"method": "r²SCAN", "program": "dft", "energy_above_hull_meV_per_atom": 0, "magnetic_order": "none"}, "notes_on_the_results": {"notes": ["The free electrons' plasma energy is 5.71 eV (5.8 along a, 4.9 along b and 6.3 along c). The plasmon is given for light polarised along c, where the crystal conducts best. That polarisation's ε₁ first rises through zero at 1.80 eV, but with an ε₂ of 10 that is too damped to count as a plasmon. That polarisation has no plasmon up to 24 eV.", "Up to 8 eV, the mean ε₂ of the transitions between bands has a local peak of 18 at 4.8 eV. For light polarised along c, the ε₂ of the transitions between bands is already over 1 at 0.3 eV, the lowest energy that is looked at, so no onset is given.", "At 633 nm, by axis, ε is −2.3 + 19i along a, 6.0 + 22i along b and 4.6 + 9.7i along c. Depending on the polarisation, it reflects 55% along a, 52% along b and 36% along c, a contrast of 19 points.", "The absorption of a small sphere of it in water has no strong, clear peak between 0.5 and 5 eV, but rises to 29 μm² per μm³ by 5 eV. The sphere's plasmon needs ε₁ near −3.5 and a small ε₂.", "From 1.17 eV to 2.52 eV, ε₁ is negative for one polarisation and positive for another, and that is the widest of several such stretches. But to count as hyperbolic it has to be larger in size than ε₂ in both, and no such range is 0.05 eV wide. Within that stretch it comes nearest at 1.40 eV, where ε is −5.8 + 31i along a, 9.3 + 26i along b and −13 + 15i along c."]}, "run_times": {"this_property": ["r²SCAN single point with independent-particle optics (4 atoms, 1,350 k-points, 675-point k-mesh for the optics, 44 bands, k·p interpolation between the k-points): 18 s on 4 vCPUs (AMD EPYC)."]}}